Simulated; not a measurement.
{"formula": "Y3InTe2", "space_group": "Immm", "property": "electric field gradients and quadrupole couplings", "method": {"name": "r²SCAN+rVV10", "program": "dft", "known_error": "In our tests on 74 crystals, 83 quadrupole couplings of various elements lay typically 10% from the measured ones, and within 25% four times in five, though small ones can be far off."}, "notes": ["The gradients are for atoms at rest. Vzz is the tensor's principal value of largest size. A coupling is the size of eQVzz/h, for the isotope's tabulated quadrupole moment Q (Stone, IAEA, INDC(NDS)-0833, 2021). A site's number counts its element's sites in the structure's order.", "Spin–orbit coupling is left out, which can move the gradients at and beside In and Te. In our tests it moved some heavy elements' by next to nothing, and Bi's in Bi₂Se₃ by over half."], "caution": "Some of these results are doubtful; see the notes after them.", "structure": {"cell": {"a": 4.239, "b": 6.17, "c": 13.441}, "sites": [["Y", "2a", 0, 0, 0], ["Y", "4i", 0, 0, 0.3377], ["In", "2d", 0.5, 0, 0.5], ["Te", "4j", 0.5, 0, 0.1694]], "relaxed_in": "r²SCAN+rVV10", "starting_structure": "a calculated one from the Alexandria database"}, "values": {"sites": {"Y1": {"Vzz_1e21_V_per_m2": -6.7, "asymmetry": 0.19}, "Y2": {"Vzz_1e21_V_per_m2": 2.95, "asymmetry": 0.01}, "In": {"Vzz_1e21_V_per_m2": 10.0, "asymmetry": 0.38, "Vzz_axis": "along a", "isotope": "115In", "quadrupole_coupling_size_MHz": 187, "highest_NQR_line_MHz": 30.8}, "Te": {"Vzz_1e21_V_per_m2": -1.78, "asymmetry": 0.82}}}, "ground_state": {"method": "r²SCAN+rVV10", "program": "dft", "energy_above_hull_meV_per_atom": 20, "magnetic_order": "none"}, "notes_on_the_results": {"notes": ["By Löwdin's projections, In's p orbital along the axis of Vzz holds 0.82 electrons, and the two across it 0.96 each on average. These counts move charge from anions to cations, so they compare only between sites with like neighbours, and to about 0.03 electron. In our tests an imbalance of under 0.2 electron followed the gradient poorly.", "At Y1, Y2 and Te, a coarser mesh of k-points may change the gradient by up to a quarter, or by 0.04 × 10²¹ V/m² where it is small.", "Where the asymmetry is near 1, Vzz's sign and axis say little."]}, "run_times": {"this_property": ["r²SCAN+rVV10 single point with electric field gradients, 2 runs (6 atoms): 11 s (1,125 k-points) and 16 s (2,560 k-points) on 16 vCPUs (AMD EPYC).", "r²SCAN+rVV10 single point (6 atoms, 480 k-points): 23 s on 4 vCPUs (AMD EPYC).", "Together these used 8.7 vCPU-minutes."]}}